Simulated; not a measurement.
{"step": "SiBr3Cl* → SiBr2Cl* + Br*", "face": "TiSi(210)", "about": "Part of a network of reactions for the thermal atomic layer deposition of TiSi on itself. The slab was cut from the crystal at rev-vdW-DF2's lattice (a = 6.520, b = 3.632, c = 4.994 Å), and is 8.2 Å thick, with its lowest 56% of atoms held and Si outermost. In rev-vdW-DF2 it had the lowest surface energy of 38 endings of 9 low-index faces that aren't polar, each in its smallest cell, at chemical potentials midway between those of the film's equilibria with its two neighbouring solids. In rev-vdW-DF2's tests of this slab with Cl, CO and an adatom, a finer k-mesh than the energies' moved an energy of adsorption by up to 0.005 eV (0.3%), a wider cell (where the site was the same) by 0.006 eV (0.4%), and more held layers by 0.03 eV (1.6%), where the percentages are of those energies' mean size.", "method": "Plane-wave PAW DFT in our DFT code. rev-vdW-DF2 made the structures and vibrations, from starts that learned potentials proposed, and r²SCAN+rVV10, optB88-vdW and RPBE are single points on those structures. optB88-vdW is close kin to rev-vdW-DF2, so their agreement shows little, and RPBE has no dispersion, so it binds large fragments too weakly. A star marks what is adsorbed. Each fragment is alone in its cell on a clean face, where a film that grows is crowded and rough. Energies are electronic, with no zero-point energy unless they say so. The slab is Ti32Si32, with its lowest 36 atoms held, in a cell of 0.97 nm² by 27.5 Å, with a dipole correction. Its k-mesh is 2×2 shifted for structures and 3×3 shifted for energies, which are extrapolated from a Gaussian smearing of 0.2 eV. Each energy had a search for lower electronic states. rev-vdW-DF2's also tested for a magnet, and the other methods have spin only where it found one. Wavenumbers are with the slab held still, so by the reduced mass the stretch of a bond to one of its atoms is too low, by up to about half where that atom is much the lighter. Reactants and products are each at their lowest found, and apart, from runs that aren't among those timed here. For a metal complex that any cycle doses, a whole silane, H2, O2, O3 and N2O, that is only among the forms in which it lands from the gas. Free molecules and solids were relaxed in rev-vdW-DF2 too, in cells and meshes of their own, and each method has one cutoff for them and the slab. Atoms count as bonded within 1.22 times the sum of their covalent radii plus 0.1 Å, and hollows of different stacking aren't told apart.", "search": "The learned potential PET-MAD began 18 scans and 40 guesses with the bonds half made, and refined the lowest, which it also tried at 24 other places. Another learned potential climbed from 32 copies of the lowest tops. DFT tried 3 of the lowest paths, and a lower one may exist. Moves between sites and conformers are taken to be faster than the step. One calculator jumped between all these structures, which is the likely cause of any warning on its trajectory's energy.", "known_errors": ["Against 15 barriers of small molecules on Ru, Rh, Ir and NiAl, derived from measurements (three are those of functionals that match molecular beams, one of them RPBE), the mean absolute error was 0.41 eV (46% of the mean size) in rev-vdW-DF2, 0.50 (55%) in r²SCAN+rVV10, 0.35 (39%) in optB88-vdW and 0.16 (18%) in RPBE. On average rev-vdW-DF2 put the 7 from the gas 0.56 eV (77%) too low, the 5 splittings on the surface 0.29 eV (31%) too low and the 3 recombinations 0.28 eV (22%) too high. In rev-vdW-DF2, 29 differences between them of over 0.2 eV (0.87 on average) were 58% off, and 86% had the right sign. So rev-vdW-DF2 missed our pass mark (0.2 eV and 25%, with differences under 50% off and 85% right in sign). RPBE met it. Trends between faces are barely tested. No measured case had a halogen, a precursor or a large ligand, or was on Mo or a silicide.", "A random 162 steps were searched again on PET-MAD alone, about three times as hard and from another seed. In rev-vdW-DF2 its top was over 0.1 eV lower (about 14% of a typical barrier) in 24, and that much higher in 11. Only 10 of the lower ones were converged saddles that lead to the products, and those were at most 0.5 eV lower.", "As a test of the program alone, VASP made r²SCAN+rVV10 single points on the same structures for 1099 steps of smaller fragments without spin. Its barriers differed from our DFT code's by a mean 0.004 eV (0.6% of their mean size), and by at most 0.03."], "outcome": "The top is a saddle that was converged on DFT's forces, with a negative curvature along its mode. DFT relaxations from its two sides gave the structures before and after it. Those could stop at 0.05 eV/Å, so either may be a shelf and no true minimum. The saddle's mode hardly changes the reacting Si–Br distance, so it's mainly another motion, such as a turn, a slide or an approach to the slab.", "top_above_the_reactants_eV": {"rev-vdW-DF2": 0.2, "r²SCAN+rVV10": 0.23, "optB88-vdW": 0.2, "RPBE": 0.27, "range": "0.07 eV, 31% of their mean size (0.03 eV without RPBE)"}, "top_above_the_free_molecule_eV": {"rev-vdW-DF2": -0.56, "r²SCAN+rVV10": -0.52, "optB88-vdW": -0.66, "RPBE": 0.46, "range": "1.12 eV, 204% of their mean size (0.14 eV without RPBE)", "signs": "differ, but only by RPBE's"}, "reaction_energy_eV": {"rev-vdW-DF2": -1.97, "r²SCAN+rVV10": -1.85, "optB88-vdW": -1.96, "RPBE": -1.5, "range": "0.47 eV, 26% of their mean size (0.12 eV without RPBE)", "signs": "agree"}, "rates": {"about": "By transition-state theory, at kT/h over the highest in free energy of the top and the two sides, with no tunnelling, diffusion or count of equivalent paths. Where two fragments meet, a constant is per site, and is to be multiplied by both coverages. The adsorbate's atoms vibrate harmonically on a rigid slab, with imaginary modes and those under 50 cm⁻¹ raised to that, which understates the entropy of what is loosely bound.", "°C": [200, 300, 400], "forward": {"rev-vdW-DF2_zero_point_change_to_the_top_eV": -0.01, "rev-vdW-DF2_prefactor_over_the_top_at_300_°C_per_s": "2.3e+12", "log10_rate_constant_per_s": {"rev-vdW-DF2": [10.3, 10.7, 11.0], "r²SCAN+rVV10": [10.0, 10.5, 10.8], "optB88-vdW": [10.4, 10.7, 11.0], "RPBE": [9.6, 10.1, 10.4], "range": [0.8, 0.6, 0.6], "range_without_RPBE": [0.4, 0.2, 0.2]}}, "backward": {"rev-vdW-DF2_zero_point_change_to_the_top_eV": 0.02, "rev-vdW-DF2_prefactor_over_the_top_at_300_°C_per_s": "1.2e+12", "log10_rate_constant_per_s": {"rev-vdW-DF2": [-11.2, -7.2, -4.3], "r²SCAN+rVV10": [-10.2, -6.3, -3.6], "optB88-vdW": [-11.0, -7.0, -4.2], "RPBE": [-6.9, -3.6, -1.3], "range": [4.3, 3.6, 3.0], "range_without_RPBE": [1.0, 0.9, 0.7]}}, "from_the_gas": {"about": "Of an ideal gas that is trapped at every collision, and then either leaves or takes this step, on 15 sites a nm².", "collisions_per_site_and_s_at_10_Pa": [4600.0, 4200.0, 3900.0], "log10_chance_per_collision": {"rev-vdW-DF2": [-0.1, -0.3, -0.7], "r²SCAN+rVV10": [-0.2, -0.5, -1.0], "optB88-vdW": [0.0, -0.1, -0.2], "RPBE": [-10.0, -8.9, -8.2], "range": [10.0, 8.8, 8.0], "range_without_RPBE": [0.2, 0.4, 0.8]}}}, "in_rev-vdW-DF2": {"apart": {"SiBr3Cl*": "Br to 1 Ti", "Br*": "Br to 1 Ti", "SiBr2Cl*": "Si to 1 Ti; Br to 1 Ti (×2)"}, "along_the_path": {"before": {"eV_against_the_top_on_the_structures_mesh": -0.15, "parting_Si2–Br4_Å": 2.29, "bonded": "Br to 1 Ti"}, "top": {"eV_against_the_top_on_the_structures_mesh": 0.0, "parting_Si2–Br4_Å": 2.3, "bonded": "Br to 1 Ti (×2)"}, "after": {"eV_against_the_top_on_the_structures_mesh": -1.23, "parting_Si2–Br4_Å": 3.55, "bonded": "Si to 1 Si; Br to 1 Ti (×3)"}}, "at_the_top": {"bonds_to_the_slab_Å": {"Br4–Ti(s)": [2.86], "Br5–Ti(s)": [3.07]}, "own_bonds_Å": {"Cl1–Si2": 2.04, "Si2–Br3": 2.22, "Si2–Br4": 2.3, "Si2–Br5": 2.28}, "bader_charge_e": -0.15, "bader_charges_e": {"Cl1": -0.72, "Si2": 2.4, "Br3": -0.61, "Br4": -0.6, "Br5": -0.61}, "work_function_eV": {"clean": 4.59, "with_it": 4.2}, "d_band_centre_of_the_bonded_atoms_when_clean_eV": 0.99, "largest_move_of_a_slab_atom_Å": 0.15, "wavenumbers_cm-1": "20i 13 22 29 42 55 94 106 117 130 134 208 397 424 543", "structure_Å": "Cl1 0.00 0.00 3.00; Si2 -1.34 1.52 3.30; Br3 -1.68 1.78 5.47; Br4 -3.40 0.90 2.48; Br5 -0.43 3.50 2.63; Ti(s) -3.37 0.32 -0.32; Ti(s) 0.38 3.64 -0.33"}}, "notes": ["SiBr3Cl* is taken as it lands from the gas, with no full bond from its Si to the slab. A form with one may be much lower, and may be the one in which it lands on another face.", "In RPBE the reactant lies above the free molecule at this structure, so that method's rates here mean little."], "run_times": ["a search for a fragment's poses with the learned potential PET-MAD (69 atoms): 404 s on 16 vCPUs (Intel Xeon).", "a search for a step's saddles with the learned potential PET-MAD (69 atoms): 881 s on 16 vCPUs (AMD EPYC).", "rev-vdW-DF2 search for a saddle and its ends in our DFT code, with the learned potential PET-MAD choosing the steps, 2 runs (69 atoms): 363 to 519 s each on 16 vCPUs (AMD EPYC).", "rev-vdW-DF2 relaxation of a slab in our DFT code (64 atoms): 52 s on 16 vCPUs (Intel Xeon).", "rev-vdW-DF2 single point on a slab in our DFT code, with a search for lower electronic states, 3 runs (64 to 69 atoms): 33 to 312 s each on 16 vCPUs (AMD EPYC, Intel Xeon).", "r²SCAN+rVV10 single point on a slab in our DFT code, with a search for lower electronic states, 2 runs (64 to 69 atoms): 89 to 92 s each on 16 vCPUs (AMD EPYC).", "optB88-vdW single point on a slab in our DFT code, with a search for lower electronic states, 2 runs (64 to 69 atoms): 43 to 91 s each on 16 vCPUs (Intel Xeon).", "RPBE single point on a slab in our DFT code, with a search for lower electronic states, 2 runs (64 to 69 atoms): 23 to 33 s each on 16 vCPUs (AMD EPYC).", "searches for saddles and their ends with a learned potential, and not DFT (69 atoms): 23 s on one shared H100.", "rev-vdW-DF2 force constants of an adsorbate by finite differences in our DFT code (69 atoms): 453 s on 16 vCPUs (Intel Xeon)."]}